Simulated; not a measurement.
{"formula": "Ba6Ge5N2", "space_group": "Pmmn", "property": "relaxed structure and formation energy", "method": {"name": "r²SCAN", "program": "dft", "known_error": "On alloys and other crystals with few anions or none in our tests, it missed measured formation enthalpies by 0.05 eV per atom and volumes by 1.5% on average. Its competing phases and elements may have used any of our builds. Put on one zero, their energies agreed within 0.13 meV per atom in nine of ten, but about one magnetic run in fifty ended in another state."}, "notes": ["A learned potential took the relaxation's first steps, and DFT finished it. No distortion of lower symmetry was looked for, except any that an order of spins or orbitals brings, so the crystal may be unstable against one.", "The hull is built from a list of measured and predicted phases of these elements, in the same method. Most of those were relaxed by a learned potential and then loosely by DFT, which in a few left the potential's cell as it was.", "The states at the Fermi level are averaged over about 0.1 eV.", "A label such as Ba1 counts that element's sites, in the structure's order.", "The formation energy is relative to bcc Ba, diamond Ge and N₂ molecules.", "Our list of phases has no other structure of this formula, so none was compared."], "structure": {"origin_choice": 2, "cell": {"a": 4.184, "b": 18.941, "c": 9.666}, "sites": [["Ba", "2a", 0.25, 0.25, 0.2453], ["Ba", "2b", 0.25, 0.75, 0.1556], ["Ba", "4e", 0.25, 0.0669, 0.8872], ["Ba", "4e", 0.25, 0.6105, 0.4645], ["Ge", "2a", 0.25, 0.25, 0.5907], ["Ge", "4e", 0.25, 0.0575, 0.2597], ["Ge", "4e", 0.25, 0.6175, 0.8464], ["N", "4e", 0.25, 0.17, 0.7082]], "relaxed_in": "r²SCAN", "before_relaxation": {"source": "a calculated one from the Materials Project", "space_group": "Pmmn", "origin_choice": 2, "cell": {"a": 4.201, "b": 19.011, "c": 9.701}, "sites": [["Ba", "2a", 0.25, 0.25, 0.2453], ["Ba", "2b", 0.25, 0.75, 0.1553], ["Ba", "4e", 0.25, 0.0666, 0.8884], ["Ba", "4e", 0.25, 0.6102, 0.4644], ["Ge", "2a", 0.25, 0.25, 0.5901], ["Ge", "4e", 0.25, 0.0574, 0.2597], ["Ge", "4e", 0.25, 0.6174, 0.8454], ["N", "4e", 0.25, 0.1701, 0.7073]]}}, "values": {"formation_energy_eV_per_atom": -0.743, "energy_above_hull_meV_per_atom": 0, "cohesive_energy_eV_per_atom": 3.91, "band_gap_eV": 0.0, "states_at_fermi_level_per_eV_per_atom": 0.19, "unenhanced_sommerfeld_coefficient_mJ_per_K2_per_mol_of_atoms": 0.45, "density_g_per_cm3": 5.27, "volume_Å3_per_atom": 29.46, "magnetic_order": "none", "dimensions_of_bonding": 3, "is_polar": false, "nearest_neighbours_Å": {"Ge–N": 1.89, "Ge–Ge": 2.59, "Ba–N": 2.61, "Ba–Ge": 3.22}, "neighbours": {"Ba1": "7 Ge (1 at 3.34, 4 at 3.39 and 2 at 3.65 Å) and 2 Ba at 4.18 Å", "Ba2": "4 N at 2.90 Å and 4 Ge (2 at 3.22 and 2 at 3.90 Å)", "Ba3": "1 N at 2.61 Å and 6 Ge at 3.45 to 3.60 Å", "Ba4": "2 N at 2.90 Å (92° apart) and 6 Ge at 3.41 to 3.75 Å", "Ge1": "2 N at 1.89 Å (106° apart) and 7 Ba (2 at 3.22, 1 at 3.34 and 4 at 3.41 Å)", "Ge2 and Ge3": "2 Ge at 2.59 Å (108° apart) and 7 Ba at 3.39 to 3.90 Å", "N": "1 Ge at 1.89 Å and 5 Ba (1 at 2.61 and 4 at 2.90 Å) [NGeBa₅ octahedron, uneven bonds, angles 82 to 95°]"}, "shortest_distances_of_other_pairs_Å": {"Ba–Ba": 3.94}, "lowest_mixture_of_other_formulas": [{"formula": "Ba3Ge2N2", "space_group": "P2_1/m", "share_of_atoms": 0.538, "formation_energy_eV_per_atom": -0.759, "structure_is_from": "the Materials Project"}, {"formula": "BaGe", "space_group": "Cmcm", "share_of_atoms": 0.462, "formation_energy_eV_per_atom": -0.719, "structure_is_from": "the Materials Project"}], "energy_above_that_mixture_meV_per_atom": -3}, "notes_on_the_results": {"notes": ["Through its 4 N, Ba2 shares edges with 4 Ba, and corners with 8 Ba (Ba–N–Ba 95 to 170°). Through its 1 N, Ba3 shares corners with 4 Ba (Ba–N–Ba 95°). Through its 2 N, Ba4 shares an edge with 1 Ba, and corners with 6 Ba (Ba–N–Ba 92 to 170°). That count leaves out Ge.", "The relaxed crystal is itself among the listed phases, one from the Materials Project, and the Materials Project or the COD lists a sample in its space group.", "No moments survive from a start with parallel spins."]}, "run_times": {"relaxation_and_ground_state": ["The learned potential PET-MAD, first guess at the structure, which DFT may not use (26 atoms): 10 s on 4 vCPUs (Intel Xeon).", "r²SCAN single point (26 atoms, 12 k-points, spin-polarised): 40 s on 4 vCPUs (AMD EPYC).", "r²SCAN single point, 3 runs (26 atoms): from 11 s (42 k-points, light settings) to 27 s (128 k-points) on 16 vCPUs (AMD EPYC), summing to 59 s.", "r²SCAN relaxation (26 atoms, 48 k-points, 7 steps): 36 s on 16 vCPUs (AMD EPYC).", "r²SCAN single point with band energies (26 atoms, 72 k-points, bands at 84 k-points): 47 s on 16 vCPUs (AMD EPYC).", "Together these used 41 vCPU-minutes."]}}